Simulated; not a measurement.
{"material": "amorphous Sn₄₁Zn₄₀Al₁₉ oxide", "family": "amorphous oxide semiconductors", "design": {"base": "Sn", "second": "Zn", "second_percent": 40, "third": "Al", "third_percent": 19, "fourth": null, "fourth_percent": 0}, "nominal_atomic_percent": {"Al": 7.58, "O": 60.08, "Sn": 16.37, "Zn": 15.97}, "method": "One cell of this glass, which learned potentials quenched from the melt and DFT then relaxed. One cell's values scatter about the glass's. Springs kept the hot anions from pairing. So fast a quench leaves more disorder than a real glass has, and the composition may really crystallise or unmix. VASP then calculated the cells in r²SCAN+rVV10 at one k-point, without spin. A cell counts as relaxed if no force is over 0.15 eV/Å. A learned potential proposes how the ions follow a strain or a field, and directions in which it slides are pinned. That can leave one cell's modulus a fifth too high. The moduli are Voigt's averages, an upper bound. Neighbours are counted within 1.32 times the cation's usual distance to its three nearest anions, and their means are over the cations. The mean bond length averages each kind of bond's median. The formation energy is from the elements' crystals and molecules, whose runs had their own cutoff and k-meshes, with no correction. The electrons' responses are plain r²SCAN's. ε∞ is from our DFT code, by perturbation theory on a 3×3×3 mesh, with the cells as VASP had relaxed them. The ions' part of κ is VASP's, with Born charges from a finite field at one k-point. The spectrum is VASP's, of independent electrons on a 3×3×3 mesh, with the empty bands raised by HSE06's shift. Tauc's line is fitted where α is 30,000 to 200,000 per cm, and no gap is given where it ends well below the cells' lowest transitions. The index is at 633 nm, from our DFT code's ε∞, with that spectrum's dispersion.", "check_against_measurements": {"summary": "Against measurements on dense films and bulk glasses of oxides and oxynitrides, this method's mean error, and its root-mean-square error in a change, were: density 1% low and 5% (45 cases); Young's modulus 18% low and 21% (29 cases); index 1% high and 3% (34 cases); dielectric constant κ 3% low and 37% (76 cases); Tauc gap 13% low and 23% (31 cases, and 1 with no value). Over amorphous materials of all sorts, they were 1% high and 2% for 50 bond lengths, and 1% high and 13% for 53 coordination numbers. No formation energy or thermal conductivity was compared. Those cases had ε∞ from VASP's finite field at one k-point, so the index and κ with our DFT code's ε∞ haven't been compared with measurements.", "properties": {"density": {"bar": "met", "least_change_taken_as_resolved": "12%"}, "Young's modulus": {"bar": "missed, with an error in a change of 21% (23% among films), against a bar of 11% and 64% for predicting no change", "least_change_taken_as_resolved": "26%"}, "refractive index": {"bar": "missed, with an error in a change of 4.1% among films, against a bar of 3.5% and 19% for predicting no change", "least_change_taken_as_resolved": "7%"}, "dielectric constant κ": {"bar": "missed, with an error in a change of 37% (45% among films), against a bar of 15% and 90% for predicting no change", "least_change_taken_as_resolved": "57%"}, "mean bond length": {"bar": "missed, with an error in a change of 2.7% among films, against a bar of 2% and 22% for predicting no change", "least_change_taken_as_resolved": "4%"}, "mean coordination number": {"bar": "missed, with an error in a change of 13% (15% among films), against a bar of 10% and 69% for predicting no change", "least_change_taken_as_resolved": "17%"}}}, "atoms_in_the_cell": {"Al": 8, "O": 60, "Sn": 16, "Zn": 16}, "density_g_per_cm3": 5.591, "youngs_modulus_gpa": 125.673, "mean_coordination": 4.925, "mean_bond_length_angstrom": 1.985, "formation_energy_ev_per_atom": -1.986, "static_dielectric_constant": 12.962, "refractive_index": 2.007, "bulk_modulus_gpa": 115.411, "shear_modulus_gpa": 47.657, "electronic_dielectric_constant": 3.871, "hse06_gap_between_levels_at_gamma_ev": 2.592, "failures": [], "structure_from_the_learned_potential": {"cubic_cell_side_angstrom": 10.724, "positions_angstrom": {"Al": [[4.216, 4.648, 5.324], [6.834, 1.543, 7.44], [9.998, 10.721, 4.987], [10.05, 4.676, 5.384], [5.386, 6.619, 0.522], [2.605, 2.102, 1.929], [8.131, 3.788, 8.447], [0.298, 5.37, 2.502]], "O": [[1.452, 1.479, 0.729], [4.207, 5.87, 3.825], [8.221, 4.513, 5.221], [0.171, 3.939, 6.822], [7.834, 0.085, 7.649], [5.45, 8.128, 1.573], [3.311, 5.478, 8.57], [9.546, 1.634, 1.377], [8.695, 6.58, 10.421], [1.093, 8.984, 7.524], [9.218, 8.476, 8.173], [0.576, 6.407, 8.008], [6.749, 2.791, 8.833], [2.782, 5.78, 5.895], [6.817, 7.697, 7.074], [5.448, 5.415, 6.349], [9.469, 6.4, 5.901], [8.395, 2.649, 7.062], [2.629, 0.649, 8.381], [9.916, 2.972, 4.588], [4.07, 2.904, 9.587], [1.104, 8.295, 4.837], [7.075, 6.626, 4.057], [9.51, 6.256, 2.284], [10.176, 1.253, 9.169], [6.517, 0.24, 2.521], [4.89, 10.58, 10.66], [5.269, 0.849, 8.21], [0.562, 5.268, 4.262], [1.29, 3.989, 9.617], [3.688, 6.214, 0.441], [8.599, 0.765, 4.252], [2.98, 0.119, 5.319], [7.463, 0.73, 10.624], [3.25, 3.636, 1.419], [6.301, 1.73, 5.756], [9.22, 9.198, 5.4], [8.172, 8.92, 1.961], [0.55, 7.006, 0.06], [3.183, 3.368, 6.459], [10.187, 9.542, 10.667], [0.12, 0.746, 6.266], [1.648, 9.119, 1.911], [6.137, 5.503, 1.619], [7.372, 9.026, 9.932], [1.779, 2.534, 3.439], [0.373, 0.177, 3.601], [4.259, 8.679, 7.502], [3.593, 8.409, 4.058], [6.111, 9.134, 4.763], [0.157, 3.828, 1.658], [5.706, 2.483, 1.286], [1.751, 6.338, 2.354], [3.437, 0.679, 2.618], [9.36, 3.891, 9.697], [4.518, 3.238, 4.11], [5.799, 6.8, 9.559], [2.561, 9.008, 10.1], [7.538, 3.298, 3.029], [7.868, 5.44, 7.957]], "Sn": [[10.619, 2.136, 2.977], [10.478, 7.961, 6.52], [9.591, 7.832, 0.981], [10.651, 2.635, 10.627], [6.568, 9.773, 0.896], [3.922, 9.98, 8.968], [5.638, 1.774, 10.165], [8.882, 10.358, 9.322], [7.352, 6.071, 6.009], [3.124, 4.48, 10.348], [7.651, 7.28, 8.903], [2.192, 6.707, 4.234], [7.872, 2.576, 4.879], [2.203, 9.961, 3.591], [1.802, 4.866, 7.432], [5.402, 7.532, 3.555]], "Zn": [[7.632, 1.892, 1.682], [7.786, 5.276, 2.68], [7.522, 9.359, 6.424], [4.918, 4.206, 2.362], [10.269, 2.137, 7.367], [4.43, 9.499, 5.748], [5.175, 1.519, 3.073], [1.284, 10.287, 0.386], [10.336, 5.617, 9.624], [2.334, 7.556, 0.935], [3.731, 2.15, 7.828], [2.969, 2.114, 4.901], [7.677, 9.839, 3.677], [1.688, 10.654, 6.901], [4.729, 6.686, 7.825], [1.143, 8.014, 9.154]]}}, "structure_relaxed_by_dft": {"cubic_cell_side_angstrom": 10.697, "positions_angstrom": {"Al": [[4.202, 4.636, 5.316], [6.802, 1.544, 7.414], [9.968, 10.683, 4.963], [10.023, 4.663, 5.369], [5.38, 6.603, 0.522], [2.622, 2.081, 1.916], [8.101, 3.778, 8.429], [0.311, 5.354, 2.494]], "O": [[1.463, 1.474, 0.715], [4.203, 5.859, 3.828], [8.195, 4.502, 5.201], [0.163, 3.921, 6.806], [7.81, 0.094, 7.62], [5.429, 8.11, 1.567], [3.294, 5.474, 8.56], [9.526, 1.621, 1.368], [8.666, 6.58, 10.404], [1.115, 8.936, 7.492], [9.19, 8.466, 8.14], [0.559, 6.379, 7.985], [6.719, 2.784, 8.812], [2.776, 5.779, 5.895], [6.786, 7.679, 7.054], [5.438, 5.385, 6.342], [9.443, 6.382, 5.878], [8.357, 2.645, 7.039], [2.608, 0.656, 8.386], [9.894, 2.967, 4.575], [4.063, 2.907, 9.565], [1.082, 8.28, 4.805], [7.056, 6.619, 4.048], [9.497, 6.246, 2.292], [10.156, 1.242, 9.14], [6.498, 0.229, 2.521], [4.868, 10.553, 10.641], [5.246, 0.84, 8.183], [0.572, 5.249, 4.257], [1.287, 3.964, 9.581], [3.685, 6.201, 0.45], [8.583, 0.769, 4.228], [2.976, 0.127, 5.309], [7.446, 0.735, 10.59], [3.241, 3.631, 1.423], [6.273, 1.708, 5.723], [9.174, 9.166, 5.359], [8.147, 8.885, 1.95], [0.561, 6.974, 0.059], [3.161, 3.37, 6.448], [10.153, 9.525, 10.64], [0.1, 0.713, 6.264], [1.622, 9.099, 1.9], [6.139, 5.491, 1.614], [7.335, 9.014, 9.89], [1.786, 2.512, 3.421], [0.377, 0.18, 3.593], [4.254, 8.659, 7.48], [3.58, 8.394, 4.044], [6.094, 9.117, 4.754], [0.161, 3.818, 1.646], [5.683, 2.475, 1.295], [1.76, 6.327, 2.349], [3.449, 0.663, 2.612], [9.323, 3.869, 9.683], [4.515, 3.231, 4.119], [5.778, 6.792, 9.533], [2.562, 8.975, 10.068], [7.512, 3.293, 3.015], [7.856, 5.429, 7.939]], "Sn": [[10.596, 2.128, 2.966], [10.443, 7.947, 6.495], [9.59, 7.816, 0.988], [10.628, 2.622, 10.593], [6.55, 9.75, 0.892], [3.917, 9.957, 8.944], [5.618, 1.769, 10.148], [8.857, 10.331, 9.288], [7.331, 6.059, 5.992], [3.109, 4.473, 10.329], [7.629, 7.268, 8.877], [2.188, 6.694, 4.229], [7.849, 2.567, 4.861], [2.202, 9.939, 3.575], [1.791, 4.849, 7.421], [5.387, 7.524, 3.542]], "Zn": [[7.613, 1.892, 1.667], [7.781, 5.266, 2.677], [7.473, 9.347, 6.394], [4.917, 4.193, 2.363], [10.24, 2.128, 7.347], [4.416, 9.487, 5.734], [5.183, 1.511, 3.123], [1.276, 10.259, 0.359], [10.294, 5.598, 9.606], [2.348, 7.556, 0.934], [3.717, 2.152, 7.809], [2.947, 2.112, 4.902], [7.679, 9.795, 3.663], [1.689, 10.622, 6.895], [4.71, 6.67, 7.804], [1.181, 7.95, 9.114]]}}, "run_times": ["r²SCAN response to a field in our DFT code, 4 runs (98 to 103 atoms): 24 to 31 s each on one H100."]}